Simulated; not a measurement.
{"formula": "CrRh2S4", "space_group": "P4_122", "property": "orbital make-up of the electronic states", "method": {"name": "r²SCAN, with Löwdin's projections of the states", "program": "our DFT code", "known_error": "In our tests on 61 crystals, our DFT code and VASP agreed within 0.05 eV on a centre and 1 point on a share nine times in ten, but another choice of orbitals often changes a share by 10 to 60% of itself, and typically moves a centre by 0.1 eV, or by 0.3 for an early metal's d and 0.7 for a metal's p."}, "notes": ["Our DFT code projects the states on free atoms' orbitals, made orthogonal by Löwdin's method, and our own script averages over energy, so counts and shares are approximate.", "A shell's centre is the mean energy of the middle 80% of its filled states, over all its element's atoms, and its marks are the means around their 10% and 90% points. Its count includes its share of the bonds, so a formally empty shell has one too.", "Energies are from the Fermi level, and states are counted down to −12 eV, or −17 for Cr 3d and S 3p. A shell may have gaps between its marks, so its centre is a mean and needn't be a level. Weight in a distant band can pull a mark far out, and the centre too.", "Densities of states are of both spins, and are converged to about 5%, except beside narrow peaks and in dips. Those at the Fermi level are averaged over about 0.1 eV, so beside a steep edge they take in its tail.", "The rest of the states lies in shells that aren't named, such as most elements' outer s, or in no orbital, as between the atoms. Most metals' empty p shells aren't projected on, so their neighbours' counts and shares take in part of that weight.", "The remaining notes are on the crystal's structure and ground state.", "Without a U, r²SCAN can turn an insulating sulfide or selenide with moments into a metal, as r²SCAN did GaV₄S₈ in our tests, though most such metals had no gap in HSE06 either.", "r²SCAN can give a metal moments that are too large, or that the real one lacks, and can choose the wrong order."], "caution": "The crystal's structure or ground state is in some doubt; see the notes after the results.", "structure": {"cell": {"a": 6.915, "c": 10.012}, "sites": [["Cr", "4a", 0, 0.2472, 0], ["Rh", "4b", 0.5, 0.2466, 0], ["Rh", "4c", 0.2543, 0.2543, 0.375], ["S", "8d", 0.0104, 0.2494, 0.7623], ["S", "8d", 0.2537, 0.4842, 0.9877]], "relaxed_in": "r²SCAN", "starting_structure": "a calculated one from the Alexandria database"}, "values": {"filled_shells": {"Cr 3d": {"electrons_per_atom": 4.8, "centre_eV": -2.48, "lower_mark_eV": -6.1, "upper_mark_eV": -0.8}, "Rh 4d": {"electrons_per_atom": 7.9, "centre_eV": -2.8, "lower_mark_eV": -5.7, "upper_mark_eV": -0.7}, "S 3p": {"electrons_per_atom": 4.4, "centre_eV": -4.26, "lower_mark_eV": -6.2, "upper_mark_eV": -1.3}}, "states_at_the_fermi_level_per_eV_per_atom": 0.47, "mean_states_per_eV_per_atom_in_ranges_from_the_fermi_level": {"−1.5 to 0 eV": 0.77, "−0.3 to 0 eV": 0.6, "0 to 0.3 eV": 0.46, "0 to 1.5 eV": 0.29}, "shares_at_the_fermi_level_percent": {"Rh 4d": 47, "S 3p": 34, "Cr 3d": 11, "the rest": 9}, "states_at_the_fermi_level_per_eV_per_atom_of_its_element": {"Cr 3d": 0.35, "Rh 4d": 0.77, "S 3p": 0.28}}, "ground_state": {"method": "r²SCAN", "program": "our DFT code", "energy_above_hull_meV_per_atom": 114, "magnetic_order": "antiferromagnetic", "kind_of_order_is_decided_in_this_method": false}, "notes_on_the_results": {"notes": ["Within 1.5 eV of the Fermi level the density of states, per eV and atom and averaged over about 0.1 eV, is highest (1.22) at −1.40 eV. It stays above half of that from −2.63 to −1.07 eV, which reaches beyond those 1.5 eV. Unaveraged, it is under 0.002, as in a gap or a very light band, from about +1.17 to +1.42 eV.", "The remaining notes are on the crystal's structure and ground state.", "Another structure of this formula, one built by analogy with a form of CrRh₂Se₄, in space group C2/m, lies 26 meV per atom below the crystal.", "The magnetic order is undecided, since the lowest states are too close to rank with confidence."]}, "run_times": {"this_property": ["Our DFT code, r²SCAN single point with density of states (56 atoms, 4×4×4 k-mesh, 7×7×7 k-mesh for the density of states, spin-polarised): 7.1 min on 16 vCPUs (AMD EPYC)."]}}